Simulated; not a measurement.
{"formula": "Ge", "space_group": "Fd-3m", "property": "point defect", "of": {"defect": "Y on Ge's site"}, "method": {"name": "DD-RSH-CAM supercell at one k-point, with the atoms relaxed from where r²SCAN left them after a search in PBEsol, and corrected for its size, with r²SCAN's changes of energy in a larger supercell of 256 atoms", "program": "Our DFT code for the hybrid's energies, with VASP 6.6.1 for the search and the defect's orbitals, our DFT code for the band gap and the permittivities, our DFT code for the step to the valence-band top, and pydefect 0.10.1 for the correction", "known_error": "This sort of defect wasn't checked systematically, but donors' levels deeper than 0.1 eV were 0.4 eV from measured ones on average, and anion vacancies' 0.2 eV; those tests had no larger supercell and no relaxation in the hybrid. This method failed a later check on impurities in Ge, which was that check's only host with a gap under 1 eV. It missed 3 of 7 measured levels, and we allowed at most a fifth. With each missed one put at a band edge, it was off by 30% of the gap on average, and a guess of mid-gap by 38%. That leaves out 23 more, which it hadn't settled or hadn't been run for. Any check of this hybrid's levels against measurement, here or in the notes, used r²SCAN's step from the supercell's highest filled level to the valence-band top. None was repeated with the hybrid's own step, which is used here. That step is calculated in our DFT code. None of our checks against measurement used the larger supercell that is used here, or its k-point. Those checks against measurement, and any on this hybrid's levels in the notes, took its energies from VASP, and weren't repeated with our DFT code's, which are used here."}, "notes": ["Charges from +1 to −1 were calculated, in a supercell of 54 atoms whose images lie 12.0 Å apart. There, at one mean-value k-point, away from Γ, VASP relaxed eleven defect structures with PBEsol, and then, with r²SCAN, the best at each charge that the defect held. A relaxation stops, often at its first step in the second functional, once it is predicted to gain under 4 meV more in the first or 8 meV in the second, and that gain is counted. One that runs out of steps may have up to 50 meV left. The size correction (after Kumagai and Oba) uses a static permittivity of 17.5. Across a direct gap of only 0.37 eV that permittivity may be too large, and so the correction too small.", "A shallow level's depth isn't the hybrid's own, since the model takes its mass and permittivity from the study in r²SCAN."], "caution": "The crystal's structure or ground state is in some doubt; see the notes after the results.", "values": {"host_band_gap_eV": 0.69, "stable_charges": [0, -1], "transition_levels": [{"charges": "0/-1", "above_valence_band_eV": 0.01, "below_conduction_band_eV": 0.68, "kind": "shallow acceptor"}]}, "structure": {"origin_choice": 2, "cell": {"a": 5.673}, "sites": [["Ge", "8a", 0.125, 0.125, 0.125]], "relaxed_in": "r²SCAN", "starting_structure": "a measured one from the Crystallography Open Database"}, "ground_state": {"method": "r²SCAN", "program": "our DFT code", "energy_above_hull_meV_per_atom": 0, "magnetic_order": "none"}, "notes_on_the_results": {"notes": ["VASP then relaxed the perfect cell and three of the defect's structures in DD-RSH-CAM, on the same lattice. The perfect cell's atoms hardly moved. The valence-band top is the perfect cell's highest level, moved by DD-RSH-CAM's own step from its k-point to the true top, and the gap of 0.7 eV is DD-RSH-CAM's by our DFT code. The step from the perfect cell's highest filled level to the valence-band top is 0.26 eV, by two DD-RSH-CAM runs in our DFT code on r²SCAN's structures: the perfect supercell at its one k-point, and the crystal's own cell on a k-mesh. Having only one k-point shifts that level, usually downwards through the exact exchange, and counting the step from it cancels that error. DD-RSH-CAM's share of exact exchange falls from 100% at short range to 6% at long range, which is the inverse of the crystal's electronic permittivity, and is half way between at 0.4 Å. Our DFT code then relaxed each of VASP's DD-RSH-CAM supercells further, with its own PAW files, starting from VASP's spins, and sought no other spin. The hybrid's structures, energies and forces, the potentials for its size corrections and the perfect cell's moves, gain and levels are all our DFT code's. VASP's runs give only the shapes and heights of the defect's orbitals, which decide whether a state counts, and the atoms' shares of the spin.", "With r²SCAN, VASP also relaxed the states that come within 1 eV of being stable in a larger supercell, of 256 atoms whose images lie 19.7 Å apart, and corrected them likewise. That changed their energies by +0.77 eV at +1, +0.50 eV at 0 and +0.33 eV at −1. That cell is body-centred cubic, and its one k-point, the zone's corner P, at (¼, ¼, ¼), keeps the whole symmetry of a tetrahedral site. The first cell's k-point doesn't, and so it splits degenerate levels, and can lower a defect's energy and distort it falsely. So a distortion that is described here may be partly or wholly false. DD-RSH-CAM wasn't run in that cell, and its energies at those charges are given the same changes. A still larger cell might move a level by up to as much again, either way.", "The structure changes from the first supercell to the larger, by about 0.7 Å at a charge of +1 and 0.4 Å at a charge of 0. So that change of energy includes a change of form, which the hybrid may not share, and the levels beside such a charge are less sure.", "As the Fermi level rises through the gap, the defect's charge goes from 0 to −1. (0/−1) is shallow: no deeper state of its hole was found, and a hydrogen-like model with a calculated band mass of 0.27 free-electron masses binds it by roughly 0.012 eV. No positive state was found to be stable in the gap (though the crossing (+1/−1) lies only 0.01 eV inside the valence band).", "At a charge of −1, it has 7 Ge at 2.78 to 3.28 Å, where Ge had 4 Ge at 2.46 Å, and lies 1.2 Å off the site, and one Ge atom has moved 1.6 Å away from the defect's site.", "At a charge of +1 it can rearrange, but the best such structure that was found misses being stable by 0.03 eV where it comes nearest: it has 4 Ge at 2.71 to 2.90 Å, where Ge had 4 Ge at 2.46 Å, and lies 1.2 Å off the site, and one Ge atom has moved 0.9 Å away from the defect's site.", "At a charge of +1 and 0 the larger supercell changed the energy by far more than is usual, which may come from the first cell's k-point or from a change of structure, so the energies and levels there are less sure. Only the nearest neighbours are listed, so longer bonds may be left out.", "The remaining notes are on the crystal's structure and ground state.", "In r²SCAN, a gap as narrow as this crystal's is often half the real one, or less."]}, "run_times": {"this_property": ["Our DFT code, r²SCAN DFPT permittivity and Born charges with their ground state (2 atoms, 9×9×9 k-mesh, further k-points of its own for the field's response): 17 s on 4 vCPUs (Intel Xeon).", "Our DFT code, RPA@r²SCAN dielectric matrix at one q-point with its ground state (2 atoms, 2×2×2 k-mesh, 410 empty bands, 150 eV screening cutoff): 4 s on 4 vCPUs (Intel Xeon).", "Our DFT code, DD-RSH-CAM single point (2 atoms, 7×7×7 k-mesh): 5 s on 16 vCPUs (AMD EPYC).", "Our DFT code, DD-RSH-CAM's screened stand-in single point with band energies (2 atoms, 7×7×7 k-mesh, bands at 3 k-points): 13 s on 16 vCPUs (AMD EPYC).", "Our DFT code, r²SCAN single point (2 atoms, 6×6×6 k-mesh): 4 s on 4 vCPUs (Intel Xeon).", "Our DFT code, HSE06 single point with band energies (2 atoms, 7×7×7 k-mesh, bands at 3 k-points): 10 s on 16 vCPUs (AMD EPYC).", "Our DFT code, r²SCAN single point with band energies (2 atoms, 7×7×7 k-mesh, bands at 4 k-points): 5 s on 4 vCPUs (Intel Xeon).", "Our DFT code, r²SCAN DFPT Γ-point phonons, permittivity and Born charges with their ground state (2 atoms, 9×9×9 k-mesh, further k-points of its own for the field's response): 20 s on 4 vCPUs (Intel Xeon).", "pydefect, finite-size charge corrections, 16 runs: 2 to 6 s each on 4 vCPUs, summing to 42 s.", "Our DFT code, DD-RSH-CAM single point of the perfect supercell for the step to the valence-band top (54 atoms, 1 k-point): 27 s on 16 vCPUs (Intel Xeon).", "Our DFT code, DD-RSH-CAM single point with band edges for the step to the valence-band top (2 atoms, 576 k-points): 32 s on 16 vCPUs (Intel Xeon).", "Our DFT code, DD-RSH-CAM single point of a supercell (54 atoms, 1 k-point): 1.8 min on 4 vCPUs (Intel Xeon).", "Our DFT code, DD-RSH-CAM further relaxation of a supercell's atoms, 4 runs (54 atoms, 1 k-point): from 97 s (1 step) to 6.7 min (spin-polarised, 3 steps) on 4 vCPUs (Intel Xeon), summing to 18 min.", "Its runs, timed or not, include those on the perfect crystal, and the semilocal search for the defect's structures."]}}